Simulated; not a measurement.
{"material": "amorphous SiO₂/largely crystalline HfO₂ with an oxide layer of 50% Sc and 50% W", "family": "dipole layers between amorphous silica and largely crystalline hafnia", "design": {"dopant": "W", "codopant": "Sc", "share": 50}, "added_cations_1e14_per_cm2": {"Sc": 3.63, "W": 3.63}, "method": "Learned potentials made this structure. NEP89 quenched the two films, and PET-MAD relaxed them, and then, with every mass set to 25 u, melted the middle of the stack at 5000 K, held it at 3200 K for 4.5 ps, cooled it to 1400 K in 9 ps and then to 100 K, and relaxed it. r²SCAN at 500 eV (PAW, Γ point, dipole correction) then relaxed it for up to 12 steps, towards 0.12 eV/Å. Atoms tagged 0 stayed where the potentials put them, and those tagged 2 moved as one body. The undoped stacks' and crystalline oxides' values were calculated beforehand in the DFT code, with the same PAW files. A threshold shift is the vacuum step of a blank, which is the same stack with a layer of HfO₂, less this stack's.", "check_against_measurements": "This method missed its check: for six elements, differences between mean shifts were 0.32 V off, where 0.25 was allowed and predicting no change gives 0.44. That supports a large change's direction, and not its size. The other quantities are unchecked. Measured with Sc alone, in other stacks: −0.05 V for a whole film of its oxide, with fixed charge taken out (Adachi et al., ECS Transactions 11(4), 157, 2007). No measured shift was compared for W.", "limits": "There is no silicon channel, gate metal or fixed charge, and the layer was put at the interface by hand. The potentials have no explicit long-range electrostatics. PET-MAD's energies favour large dipoles more than r²SCAN's do, so it probably exaggerates differences between layers. The slab's free faces can set its gap. The melt's height is fixed by an assumed volume for each oxide, which the added thickness mostly repeats.", "note": "This is one small glass. Its step scatters from glass to glass by 0.6 to 1.2 V, depending on the layer, so only the mean of many is a prediction. A state's shares are as the DFT code divides it among the atoms, and another division would give other shares.", "zero_of_the_shifts": "The blank only adds HfO₂ to HfO₂, which should shift nothing, yet its vacuum step lies 0.26 ± 0.05 V from that of the stack with no layer, for an unknown cause. So the zero of these shifts is unsure by about that much, and those from the blank were mostly more negative than the measured ones. This layer's mean shift is negative from the blank and positive from the stack with no layer, so the calculation doesn't show which way it moves a threshold.", "threshold_shift_of_all_cells_V": {"mean": -0.121, "standard_error": 0.074, "cells": 128, "mean_from_the_stack_with_no_layer": 0.144}, "r2SCAN": {"vacuum_step_hafnia_less_silica_eV": 1.141, "slab_gap_eV": 2.319, "highest_filled_state_shares": {"Si": 0.0, "O": 0.95, "Hf": 0.05, "Sc": 0.0, "W": 0.0}, "lowest_empty_state_shares": {"Si": 0.46, "O": 0.54, "Hf": 0.0, "Sc": 0.0, "W": 0.0}, "threshold_shift_V": -2.408, "largest_force_left_eV_per_angstrom": 0.073, "dopants": {"Sc": {"effective_coordination_number": 4.9, "oxygen_bond_angstrom": 2.098, "share_of_its_oxygens_on_Si": 0.29, "share_of_its_oxygens_on_Hf": 0.47}, "W": {"effective_coordination_number": 3.99, "oxygen_bond_angstrom": 1.795, "share_of_its_oxygens_on_Si": 0.12, "share_of_its_oxygens_on_Hf": 0.53}}, "Si_O_Si_bridges": 43, "oxygens_on_one_Si": 9, "O_O_bonds": 0}, "structure_from_the_learned_potentials": {"cell_angstrom": [10.5, 10.5, 30.0], "elements": "Si O Si O O O O O O Si O O Si O O O Si O O O Si O O O Si O O O O O Si O Si Si Si Si Si Si O O O O O Si Si O O O Si O O Si O Si Si O O Si O Si O O O O Si O O O O O Si O O O O Hf O O O O Hf O O Hf O Hf Hf O O O O O Hf O Hf O Hf O Hf Hf Hf O Hf O Hf O Hf O Hf O O Hf O O Hf O Hf O O O O O O Hf Hf Hf Hf O O O O Hf O O O O O O O O O Hf O O O O O O Sc O W O O O O W O Sc O O W O Sc W Sc O O O O O", "tags": "11010110011110111000000011111010111100011100100100101001100110111001000112222112122212121111211211121212221122211211221112111221122222221111221211111111111111111111111111", "positions_angstrom": [[7.957, 3.13, 11.979], [2.319, 10.342, 13.658], [9.562, 9.841, 6.575], [9.409, 7.022, 12.174], [8.583, 8.67, 5.967], [9.119, 2.348, 12.808], [1.132, 1.123, 11.712], [3.155, 3.699, 8.13], [9.185, 4.072, 5.871], [2.907, 6.978, 10.934], [1.277, 6.995, 10.805], [0.598, 9.127, 11.949], [7.914, 8.018, 9.721], [2.905, 9.26, 7.863], [3.784, 0.651, 9.51], [5.375, 2.973, 9.832], [3.377, 9.662, 9.289], [1.441, 1.63, 7.566], [7.373, 2.01, 6.05], [2.531, 6.176, 7.58], [7.741, 3.559, 6.502], [5.068, 5.57, 7.86], [2.299, 7.861, 5.64], [6.284, 1.317, 8.322], [0.967, 10.43, 12.812], [1.384, 2.949, 9.89], [9.513, 8.353, 9.947], [2.447, 3.043, 15.287], [2.414, 0.264, 16.298], [8.574, 0.166, 7.592], [6.656, 10.038, 11.734], [7.752, 3.458, 8.157], [4.634, 1.708, 10.54], [6.858, 2.602, 9.212], [2.684, 9.619, 15.102], [8.814, 0.876, 13.409], [7.122, 0.737, 7.065], [2.515, 6.272, 5.963], [0.587, 4.054, 7.586], [1.8, 8.299, 15.225], [5.704, 0.744, 11.202], [3.437, 5.787, 9.941], [2.121, 0.061, 5.662], [1.067, 1.28, 5.997], [8.015, 6.19, 11.81], [4.037, 5.784, 5.486], [10.129, 0.573, 5.663], [3.408, 8.521, 10.333], [3.575, 5.255, 8.415], [0.416, 9.106, 7.087], [8.441, 4.643, 11.823], [7.108, 8.424, 6.666], [6.74, 6.644, 12.644], [5.492, 5.781, 6.3], [1.964, 9.177, 6.537], [6.922, 9.052, 10.49], [4.248, 9.204, 14.984], [1.657, 3.068, 8.302], [7.347, 8.009, 8.226], [1.859, 2.506, 11.371], [7.702, 6.515, 10.24], [6.373, 9.893, 6.507], [3.618, 6.948, 12.343], [3.469, 2.288, 11.457], [10.438, 7.852, 11.229], [0.985, 2.749, 5.288], [1.237, 5.369, 5.415], [7.828, 2.45, 10.486], [6.233, 7.219, 6.034], [6.572, 4.59, 5.974], [0.334, 4.105, 5.985], [8.108, 0.036, 12.218], [0.642, 1.854, 21.085], [2.301, 8.114, 22.892], [0.538, 3.18, 24.707], [4.05, 7.0, 23.178], [5.796, 5.594, 22.692], [0.988, 4.345, 20.229], [7.982, 1.575, 18.524], [7.554, 0.374, 24.643], [9.131, 5.705, 20.448], [4.046, 3.184, 24.705], [0.544, 0.372, 24.649], [4.044, 1.749, 23.18], [7.622, 5.042, 14.643], [0.55, 6.997, 23.185], [2.278, 6.048, 20.47], [7.542, 3.183, 24.702], [5.433, 5.487, 18.635], [6.807, 10.338, 16.811], [0.071, 2.068, 18.485], [7.121, 8.173, 14.989], [9.292, 4.333, 24.28], [5.286, 6.411, 15.217], [2.347, 2.737, 20.148], [2.288, 0.337, 22.695], [0.964, 0.265, 17.72], [6.399, 3.618, 20.12], [9.455, 1.32, 20.165], [2.292, 4.332, 24.28], [1.142, 6.825, 16.445], [5.794, 2.865, 22.885], [6.643, 3.79, 18.139], [4.043, 5.624, 24.646], [0.54, 1.747, 23.178], [4.056, 8.432, 24.706], [6.114, 3.461, 14.719], [2.21, 8.374, 20.116], [5.795, 4.334, 24.274], [7.55, 8.433, 24.704], [5.8, 8.117, 22.883], [5.495, 5.323, 20.677], [0.408, 6.798, 21.088], [9.293, 5.593, 22.699], [0.263, 8.172, 19.405], [3.902, 1.691, 21.049], [9.303, 9.585, 24.276], [9.304, 8.115, 22.891], [0.794, 8.73, 17.558], [8.923, 4.333, 18.947], [10.138, 10.111, 19.479], [0.555, 8.43, 24.712], [2.326, 0.645, 19.211], [3.208, 10.054, 20.616], [0.407, 4.11, 18.203], [7.545, 1.749, 23.174], [5.803, 9.582, 24.275], [7.666, 1.464, 21.057], [5.179, 1.714, 15.225], [5.797, 0.34, 22.692], [7.541, 5.626, 24.652], [7.55, 7.0, 23.179], [4.047, 0.374, 24.648], [2.291, 2.861, 22.895], [9.298, 0.34, 22.688], [2.286, 5.589, 22.696], [1.97, 5.734, 14.57], [4.981, 10.075, 19.983], [1.16, 6.292, 18.596], [4.096, 6.81, 21.059], [0.544, 5.622, 24.657], [2.301, 9.583, 24.28], [2.418, 3.184, 18.163], [9.292, 2.867, 22.886], [7.809, 0.874, 14.678], [5.853, 9.429, 12.976], [4.365, 4.282, 13.799], [7.204, 6.086, 17.092], [5.901, 10.261, 14.939], [0.42, 4.909, 16.485], [7.856, 6.619, 15.513], [9.572, 7.015, 15.752], [9.088, 7.21, 19.246], [1.626, 3.674, 12.49], [9.674, 0.464, 16.602], [8.023, 1.106, 16.766], [5.121, 8.037, 17.491], [5.815, 1.374, 20.188], [7.534, 2.885, 16.339], [3.127, 6.284, 16.956], [2.599, 4.216, 14.009], [6.611, 2.984, 12.841], [3.922, 2.454, 16.876], [4.901, 6.425, 17.013], [5.195, 7.511, 13.506], [5.182, 4.098, 16.533], [10.234, 0.243, 13.805], [5.342, 2.193, 18.277], [3.57, 4.388, 20.48], [7.349, 6.289, 21.015]]}, "structure_after_r2SCAN": {"cell_angstrom": [10.5, 10.5, 30.0], "elements": "Si O Si O O O O O O Si O O Si O O O Si O O O Si O O O Si O O O O O Si O Si Si Si Si Si Si O O O O O Si Si O O O Si O O Si O Si Si O O Si O Si O O O O Si O O O O O Si O O O O Hf O O O O Hf O O Hf O Hf Hf O O O O O Hf O Hf O Hf O Hf Hf Hf O Hf O Hf O Hf O Hf O O Hf O O Hf O Hf O O O O O O Hf Hf Hf Hf O O O O Hf O O O O O O O O O Hf O O O O O O Sc O W O O O O W O Sc O O W O Sc W Sc O O O O O", "tags": "11010110011110111000000011111010111100011100100100101001100110111001000112222112122212121111211211121212221122211211221112111221122222221111221211111111111111111111111111", "positions_angstrom": [[7.809, 3.031, 12.043], [2.157, 10.089, 13.751], [9.562, 9.841, 6.575], [9.306, 6.896, 12.161], [8.583, 8.67, 5.967], [8.956, 2.227, 12.864], [1.136, 0.957, 11.72], [3.155, 3.699, 8.13], [9.185, 4.072, 5.871], [2.825, 6.916, 10.961], [1.195, 6.894, 10.8], [0.469, 9.01, 11.966], [7.829, 7.926, 9.75], [2.905, 9.26, 7.863], [3.77, 0.604, 9.517], [5.346, 2.926, 9.844], [3.337, 9.622, 9.317], [1.441, 1.63, 7.566], [7.373, 2.01, 6.05], [2.531, 6.176, 7.58], [7.741, 3.559, 6.502], [5.068, 5.57, 7.86], [2.299, 7.861, 5.64], [6.284, 1.317, 8.322], [0.862, 10.292, 12.847], [1.37, 2.859, 9.881], [9.429, 8.237, 9.955], [2.227, 2.768, 15.317], [2.196, -0.076, 16.402], [8.574, 0.166, 7.592], [6.544, 9.908, 11.768], [7.752, 3.458, 8.157], [4.615, 1.657, 10.567], [6.842, 2.593, 9.225], [2.49, 9.315, 15.185], [8.671, 0.742, 13.446], [7.122, 0.737, 7.065], [2.515, 6.272, 5.963], [0.587, 4.054, 7.586], [1.61, 7.996, 15.326], [5.654, 0.655, 11.212], [3.409, 5.768, 9.936], [2.121, 0.061, 5.662], [1.067, 1.28, 5.997], [7.892, 6.088, 11.829], [4.037, 5.784, 5.486], [10.129, 0.573, 5.663], [3.292, 8.463, 10.337], [3.575, 5.255, 8.415], [0.416, 9.106, 7.087], [8.296, 4.54, 11.874], [7.108, 8.424, 6.666], [6.635, 6.536, 12.68], [5.492, 5.781, 6.3], [1.964, 9.177, 6.537], [6.812, 8.942, 10.503], [4.072, 8.938, 15.022], [1.657, 3.068, 8.302], [7.347, 8.009, 8.226], [1.805, 2.371, 11.37], [7.583, 6.42, 10.248], [6.373, 9.893, 6.507], [3.509, 6.862, 12.373], [3.423, 2.22, 11.459], [10.346, 7.73, 11.241], [0.985, 2.749, 5.288], [1.237, 5.369, 5.415], [7.777, 2.4, 10.508], [6.233, 7.219, 6.034], [6.572, 4.59, 5.974], [0.334, 4.105, 5.985], [8.006, -0.112, 12.237], [0.272, 1.389, 21.186], [1.911, 7.618, 22.986], [0.148, 2.685, 24.801], [3.66, 6.505, 23.272], [5.406, 5.098, 22.787], [0.616, 3.908, 20.283], [7.739, 1.264, 18.56], [7.164, -0.122, 24.738], [8.761, 5.288, 20.534], [3.656, 2.689, 24.799], [0.155, -0.124, 24.744], [3.654, 1.254, 23.274], [7.378, 4.796, 14.691], [0.16, 6.502, 23.279], [1.91, 5.599, 20.577], [7.152, 2.688, 24.797], [5.205, 5.131, 18.717], [6.611, 10.068, 16.79], [-0.187, 1.688, 18.63], [6.857, 7.93, 15.003], [8.903, 3.837, 24.374], [5.056, 6.151, 15.284], [1.95, 2.277, 20.21], [1.899, -0.159, 22.789], [0.693, -0.12, 17.804], [6.078, 3.208, 20.202], [9.101, 0.88, 20.253], [1.902, 3.837, 24.374], [0.911, 6.481, 16.528], [5.404, 2.369, 22.979], [6.391, 3.429, 18.251], [3.653, 5.128, 24.74], [0.15, 1.251, 23.272], [3.666, 7.937, 24.801], [5.897, 3.218, 14.783], [1.844, 7.95, 20.212], [5.405, 3.838, 24.368], [7.16, 7.937, 24.799], [5.411, 7.621, 22.977], [5.128, 4.893, 20.764], [0.031, 6.357, 21.164], [8.903, 5.097, 22.793], [-0.075, 7.761, 19.48], [3.516, 1.24, 21.131], [8.913, 9.09, 24.37], [8.914, 7.619, 22.985], [0.508, 8.347, 17.641], [8.571, 3.958, 18.971], [9.781, 9.692, 19.522], [0.165, 7.934, 24.806], [1.976, 0.213, 19.324], [2.867, 9.609, 20.725], [0.105, 3.745, 18.248], [7.156, 1.253, 23.268], [5.413, 9.087, 24.369], [7.285, 0.991, 21.108], [4.958, 1.463, 15.223], [5.408, -0.155, 22.787], [7.151, 5.13, 24.746], [7.16, 6.504, 23.273], [3.657, -0.122, 24.742], [1.901, 2.365, 22.989], [8.909, -0.156, 22.782], [1.896, 5.093, 22.791], [1.764, 5.486, 14.641], [4.618, 9.656, 20.039], [0.857, 5.88, 18.66], [3.72, 6.356, 21.154], [0.154, 5.126, 24.751], [1.912, 9.087, 24.374], [2.111, 2.772, 18.201], [8.902, 2.372, 22.98], [7.636, 0.694, 14.688], [5.701, 9.296, 12.977], [4.158, 4.042, 13.848], [6.943, 5.866, 17.143], [5.693, 10.069, 14.952], [0.166, 4.577, 16.526], [7.593, 6.371, 15.564], [9.315, 6.727, 15.798], [8.755, 6.786, 19.329], [1.482, 3.495, 12.497], [9.47, 0.203, 16.619], [7.82, 0.842, 16.806], [4.866, 7.697, 17.601], [5.438, 0.957, 20.259], [7.303, 2.615, 16.401], [2.894, 5.946, 17.05], [2.397, 3.973, 14.075], [6.438, 2.844, 12.852], [3.653, 2.144, 16.946], [4.676, 6.091, 17.094], [5.072, 7.348, 13.625], [4.958, 3.805, 16.585], [10.12, 0.154, 13.808], [5.065, 1.825, 18.308], [3.206, 3.943, 20.511], [6.98, 5.863, 21.107]]}, "run_times": ["melt and quench of 2 cells with the learned potential PET-MAD, 64 runs (170 atoms): 4,254 to 5,451 s each on 4 vCPUs (AMD EPYC).", "r²SCAN relaxation, 128 runs (170 atoms): 150 to 1,060 s each on 16 vCPUs (AMD EPYC, Intel Xeon).", "HSE06 single point, 4 runs (170 atoms): 448 to 1,343 s each on 16 vCPUs (AMD EPYC, Intel Xeon)."]}